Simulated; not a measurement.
{"formula": "TlCuThSe3", "space_group": "Cmcm", "property": "point defect", "of": {"defect": "Tl on Cu's site"}, "method": {"name": "HSE06 supercell at one k-point, with the atoms held where r²SCAN+rVV10 left them after a search in PBEsol, and corrected for its size", "program": "VASP 6.6.1, with our DFT code for the band gap and the permittivities, and pydefect 0.10.1 for the correction"}, "notes": ["Charges from +2 to −4 were calculated, in a supercell of 48 atoms whose images lie 9.5 Å apart. There, at one mean-value k-point, away from Γ, VASP relaxed 32 defect structures with PBEsol, and then, with r²SCAN+rVV10, the best at each charge that the defect held. A relaxation stops, often at its first step in the second functional, once it is predicted to gain under 4 meV more in the first or 8 meV in the second, and that gain is counted. One that runs out of steps may have up to 50 meV left. The size correction (after Kumagai and Oba) uses a static permittivity of 15 to 21 by axis.", "The remaining notes are on the crystal's structure and ground state.", "r²SCAN+rVV10 puts Cu's and Ag's filled d levels too high, so such a compound's gap is typically 0.6 to 1.1 eV too narrow, and can close."], "caution": "Some of these results are doubtful; see the notes after them.", "values": {"host_band_gap_eV": 2.26, "stable_charges": [2, 0, -2], "further_charges_may_be_stable": true, "transition_levels": [{"charges": "+2/0", "above_valence_band_eV": 0.83, "below_conduction_band_eV": 1.43}, {"charges": "0/-2", "above_valence_band_eV": 1.94, "below_conduction_band_eV": 0.32}]}, "structure": {"cell": {"a": 4.173, "b": 14.232, "c": 10.887}, "sites": [["Tl", "4c", 0, 0.2518, 0.25], ["Cu", "4c", 0, 0.5343, 0.25], ["Th", "4a", 0, 0, 0], ["Se", "4c", 0, 0.9328, 0.25], ["Se", "8f", 0, 0.367, 0.5664]], "relaxed_in": "r²SCAN+rVV10", "starting_structure": "a measured one from the Crystallography Open Database"}, "ground_state": {"method": "r²SCAN+rVV10", "program": "our DFT code", "energy_above_hull_meV_per_atom": 0, "magnetic_order": "none"}, "notes_on_the_results": {"notes": ["VASP then ran HSE06 on seven of the defect's structures and on the perfect cell, with the atoms held. Those are the states that were stable in r²SCAN or might become so, and the hybrid hasn't tested any other charge. The valence-band top is the perfect cell's highest level, moved by r²SCAN's step from its k-point to the true top, and the gap of 2.3 eV is HSE06's by our DFT code. These values leave out spin–orbit coupling, which narrows the ground state's gap by 0.02 eV.", "As the Fermi level rises through the gap, the defect's charge goes from +2 to 0, then −2. (+2/0) lies 0.83 eV above the valence-band top and 1.43 eV below the conduction-band bottom. It takes more than one electron at once (negative U), and there the charge +1 lies 0.14 eV higher. (0/−2) lies 1.94 eV above the valence-band top and 0.32 eV below the conduction-band bottom. It takes more than one electron at once, but there the charge −1 lies 0.10 eV higher, so near that a negative U isn't shown.", "Counting from the valence-band top, the study from r²SCAN+rVV10's energies, in the same gap, has (+2/0) at 0.72 eV; (0/−2) at 1.82 eV; (−2/−3) at 2.23 eV.", "At a charge of +2, it has 4 Se at 2.63 to 2.71 Å, where Cu had 4 Se at 2.44 to 2.54 Å. At a charge of 0, it has 4 Se at 2.87 to 3.42 Å, 1 Tl at 2.96 Å, 1 Th at 3.33 Å and 1 Cu at 3.34 Å, where Cu had 4 Se at 2.44 to 2.54 Å and 1 Th at 3.46 Å (of which 1 Se is now 3.97 Å away), and lies 2.0 Å off the site, and one Tl atom has moved 1.3 Å towards the defect's site. At a charge of −2, it has 3 Se at 2.88 to 3.27 Å, 2 Tl at 3.25 to 3.32 Å and 3 Th at 3.29 to 3.43 Å, where Cu had 4 Se at 2.44 to 2.54 Å and 3 Th at 3.46 Å (of which 1 Se is now 3.53 Å away), and lies 0.4 Å off the site.", "Much of the conduction-band bottom lies on Th, whose 5f levels r²SCAN+rVV10 misplaces, so the defect's levels are less sure than usual.", "At a charge of 0 it has moved so far that it is really an interstitial beside a vacancy. Only the nearest neighbours are listed, so longer bonds may be left out.", "In r²SCAN another spin lay about as low at a charge of −2. The hybrid wasn't run with that spin, so such a charge may be more stable than it seems here."], "on_the_method": {"known_error": "This sort of defect wasn't checked systematically, but donors' levels deeper than 0.1 eV were 0.3 eV from measured ones on average, and anion vacancies' 0.5 eV."}}, "run_times": {"this_property": ["Our DFT code, r²SCAN single point, 2 runs (12 atoms): 15 s (48 k-points) and 26 s (144 k-points) on 4 vCPUs (AMD EPYC).", "Our DFT code, r²SCAN single point with band energies (12 atoms, 48 k-points, bands at 52 k-points): 11 s on 16 vCPUs (AMD EPYC).", "Our DFT code, r²SCAN single point with band energies (12 atoms, 48 k-points, bands at 16 k-points): 23 s on 4 vCPUs (AMD EPYC).", "Our DFT code, HSE06 single point with band energies (12 atoms, 48 k-points, bands at 2 k-points): 3.6 min on 16 vCPUs (Intel Xeon).", "Our DFT code, r²SCAN single point with band energies (12 atoms, 81 k-points, bands at 4 k-points): 17 s on 4 vCPUs (Intel Xeon).", "Our DFT code, r²SCAN DFPT Γ-point phonons, permittivity and Born charges with their ground state (12 atoms, 81 k-points, further k-points of its own for the field's response): 50 s on 16 vCPUs (AMD EPYC).", "pydefect, finite-size charge corrections, 42 runs: 1 to 3 s each on 4 vCPUs, summing to 84 s.", "Its runs, timed or not, include those on the perfect crystal, and the semilocal search for the defect's structures."]}}